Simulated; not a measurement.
{"formula": "Pd5BiSb", "space_group": "P4/mmm", "property": "plasma frequency and Fermi velocity", "method": {"name": "r²SCAN", "program": "The DFT code and BoltzTraP2 26.3.1", "known_error": "In our tests on 28 metals, its plasma frequencies missed the measured ones by 13% in the median and were mostly too high, most of all in the magnets Fe and FeSn, at 1.7 and 2.6 times the measured."}, "notes": ["BoltzTraP2 interpolated the bands from 390 irreducible k-points. The sums over the Fermi surface are at 300 K, without spin–orbit coupling. The plasma frequency is Drude's, unscreened. All electrons are taken to have one mean free path λ, which isn't calculated. Correlations that make electrons heavier are left out."], "values": {"plasma_frequency_eV": 4.77, "rms_fermi_velocity_1e5_m_per_s": 4.72, "resistivity_times_mean_free_path_1e-16_ohm_m2": 11.4, "lowest_plasma_frequency_eV": 4.61, "highest_plasma_frequency_eV": 4.85, "resistivity_times_mean_free_path_along_best_axis_1e-16_ohm_m2": 10.5, "resistivity_times_mean_free_path_along_worst_axis_1e-16_ohm_m2": 13.7}, "structure": {"cell": {"a": 4.16, "c": 7.331}, "sites": [["Pd", "1a", 0, 0, 0], ["Pd", "4i", 0, 0.5, 0.2789], ["Bi", "1c", 0.5, 0.5, 0], ["Sb", "1b", 0, 0, 0.5]], "relaxed_in": "r²SCAN", "starting_structure": "a calculated one from the Alexandria database"}, "ground_state": {"method": "r²SCAN", "program": "dft", "energy_above_hull_meV_per_atom": 46, "magnetic_order": "none"}, "notes_on_the_results": {"notes": ["The plasma frequency is 4.85 eV in the ab plane and 4.61 along c, with a root mean square of 4.77. On their own k-mesh, these sums have 0.71 states per eV and atom at the Fermi level.", "The resistivity times λ is 10.5 × 10⁻¹⁶ Ω m² in the ab plane and 13.7 along c, with a harmonic mean of 11.4."]}, "run_times": {"this_property": ["r²SCAN single point with band energies, 2 runs (7 atoms, 384 k-points): 14 s (bands at 72 k-points) and 18 s (bands at 160 k-points) on 4 vCPUs (AMD EPYC).", "r²SCAN single point with band energies, 3 runs (7 atoms, 384 k-points): from 10 s (bands at 390 k-points) to 12 s (bands at 320 k-points) on 16 vCPUs (AMD EPYC), summing to 32 s.", "BoltzTraP2, band interpolation and Boltzmann transport, 3 runs (7 atoms, 5 bands): from 6 s (160 irreducible k-points) to 9 s (390 irreducible k-points) on 4 vCPUs (AMD EPYC), summing to 22 s.", "Together these used 12 vCPU-minutes."]}}